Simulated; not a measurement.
{"formula": "K2AlF5·H2O", "space_group": "Cmcm", "property": "elastic stiffness", "method": {"name": "r²SCAN, from the stresses under strains of about 1% with the atoms relaxed, at 0 K", "program": "dft", "known_error": "In our tests of r²SCAN on semiconductors and insulators without moments, the bulk modulus was typically 6% from the measured one (167 crystals), and the shear modulus 4%, mostly too high (57)."}, "notes": ["The constants are the independent ones, in Voigt's notation, with x along a and y in the plane of a and b.", "The first three moduli are a polycrystal's, as Hill's means of Reuss's and Voigt's bounds, and they give the sound speeds and the Debye temperature. The hydrostatic bulk modulus is a single crystal's, in the limit of zero pressure. The minimum conductivity is Cahill's estimate of what vibrations alone would carry in the same solid fully disordered, at high temperature, and isn't the crystal's.", "An elastically stable crystal can still have unstable vibrations.", "The remaining notes are on the crystal's structure and ground state.", "The gap in r²SCAN is typically 20 to 30% too narrow, by our tests."], "caution": "Some of these results are doubtful; see the notes after them.", "values": {"bulk_modulus_GPa": 26.7, "shear_modulus_GPa": 11.9, "young_modulus_GPa": 31.2, "poisson_ratio": 0.31, "elastically_stable": true, "elastic_constants_GPa": {"C11": 23.0, "C12": 20.7, "C13": 8.5, "C22": 55.4, "C23": 29.3, "C33": 97.1, "C44": 29.4, "C55": 5.1, "C66": 5.1}, "density_g_per_cm3": 2.68, "hydrostatic_bulk_modulus_GPa": 20.9, "bulk_modulus_bounds_GPa": [20.9, 32.5], "shear_modulus_bounds_GPa": [8.2, 15.7], "universal_anisotropy_index": 5.2, "bulk_over_shear_modulus": 2.23, "young_moduli_along_x_y_z_GPa": [15.2, 31.8, 81.2], "linear_compressibilities_along_x_y_z_per_TPa": [42.2, -1.42, 7.04], "longitudinal_sound_speed_km_per_s": 3.99, "transverse_sound_speed_km_per_s": 2.11, "mean_sound_speed_km_per_s": 2.36, "debye_temperature_K": 305, "minimum_lattice_thermal_conductivity_W_per_m_K": 0.86}, "structure": {"cell": {"a": 9.045, "b": 7.992, "c": 7.489}, "sites": [["K", "8g", 0.2161, 0.2809, 0.25], ["Al", "4a", 0, 0, 0], ["O", "4c", 0, 0.5315, 0.25], ["H", "8f", 0, 0.3938, 0.6474], ["F", "4c", 0, 0.0016, 0.25], ["F", "8e", 0.1967, 0, 0], ["F", "8f", 0, 0.2238, 0.5]], "relaxed_in": "r²SCAN", "starting_structure": "a measured one from the Crystallography Open Database"}, "ground_state": {"method": "r²SCAN", "program": "dft", "energy_above_hull_meV_per_atom": 0, "magnetic_order": "none"}, "notes_on_the_results": {"notes": ["The crystal is so anisotropic that its polycrystal's moduli are only a rough guide."]}, "run_times": {"this_property": ["r²SCAN relaxation in a fixed cell for the elastic constants, 7 runs (22 atoms, 72 k-points): from 12 s (4 steps) to 18 s (6 steps) on 16 vCPUs (AMD EPYC), summing to 1.9 min."]}}